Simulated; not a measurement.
{"formula": "LuNi4Sn", "space_group": "F-43m", "property": "Bader charges", "method": {"name": "r²SCAN, with Bader's analysis of the density", "program": "our DFT code", "known_error": "In our tests on over 100 crystals, our DFT code's and VASP's mean charges of an element differed by 0.01 e in the median, and by about 0.3 e at most, in perchlorates, where our DFT code's match a calculation with all the electrons."}, "notes": ["A Bader charge is not an oxidation state: in a salt it's usually smaller, and in an alloy it also counts how the atoms share the space.", "Our own script averages the atoms' charges, and gives any maximum of the density on a bond between two like atoms of a non-metal or metalloid to those atoms.", "Electrons between the atoms, as in an electride, count as an atom's unless the density has a maximum there.", "The values leave out spin–orbit coupling."], "values": {"mean_charges_e": {"Lu": 1.55, "Ni": -0.42, "Sn": 0.13}, "mean_basin_volumes_Å3": {"Lu": 13.0, "Ni": 12.9, "Sn": 18.6}}, "structure": {"cell": {"a": 6.927}, "sites": [["Lu", "4a", 0, 0, 0], ["Ni", "16e", 0.6246, 0.6246, 0.6246], ["Sn", "4c", 0.25, 0.25, 0.25]], "relaxed_in": "r²SCAN", "starting_structure": "a measured one from the Crystallography Open Database"}, "ground_state": {"method": "r²SCAN", "program": "our DFT code", "energy_above_hull_meV_per_atom": 8, "magnetic_order": "none"}, "run_times": {"this_property": ["Our DFT code, r²SCAN single point with Bader charges (6 atoms, 10×10×10 k-mesh): 17 s on 4 vCPUs (AMD EPYC)."]}}